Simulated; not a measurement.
{"formula": "ZnO", "space_group": "P6_3mc", "property": "the electronic and static permittivities, Born charges and optical vibrations at Γ", "method": {"name": "the dielectric response, starting from the crystal as relaxed in HSE06+D3", "program": "our DFT code", "run_in": "HSE06+D3", "as_run": ["Our DFT code calculated the response to a field and the vibrations at Γ by perturbation theory in HSE06+D3, for the relaxed crystal."], "by_quantity": ["birefringence: HSE06+D3, of the electrons alone, at long wavelengths; in size", "refractive index: HSE06+D3, of the electrons alone, at long wavelengths"], "in_general": "Perturbation theory gives the electronic permittivity and, except in most magnets, the Born charges. Where it can't take the ground state's functional, another stands in. Harmonic vibrations give the ions' part. Against measurements, r²SCAN's electronic permittivity was typically 5% off (HSE06's 2%), at worst 31% high or 66% low, and the top frequency 3%. Across 120 crystals, r²SCAN's static permittivity was typically 4% off below 20, and 21% above. Our DFT code gives the electrons' response and force constants. A repeat uses VASP. Our own scripts take slopes where runs give only forces or Berry phases, impose symmetry and sum rules, find the modes, and apply Gonze and Lee's formulas."}, "notes": ["Our DFT code calculated the response to a field and the vibrations at Γ by perturbation theory in HSE06+D3, for the relaxed crystal."], "values": {"electronic_permittivity": 3.72, "static_permittivity": 8.0, "refractive_index": 1.93, "birefringence": 0.015, "lowest_optical_vibration_at_Γ_in_cm⁻¹": 96, "highest_vibration_at_Γ_without_the_longitudinal_shift_in_cm⁻¹": 566, "highest_vibration_at_Γ_with_the_longitudinal_shift_in_cm⁻¹": 601}, "structure": {"cell": {"a": 3.226, "c": 5.18}, "sites": [["Zn", "2b", "1/3", "2/3", 0], ["O", "2b", "1/3", "2/3", 0.3805]], "relaxed_in": "HSE06+D3", "starting_structure": "a measured one from the Crystallography Open Database"}, "notes_on_the_results": {"notes": ["Electronic permittivity ε∞, with the ions held: 3.71 in the plane of a and b and 3.76 along c, with a mean of 3.72. Well below the gap and above the vibrations, the mean gives a refractive index of 1.930, and the birefringence is 0.015, with the higher index for a field along c.", "Born charges in e, as means over directions: Zn +2.08, O −2.08. For a shift and a field along c they are +2.11 and −2.11.", "Static permittivity, with the ions free and the cell held: 7.77 in the plane of a and b and 8.60 along c, with a mean of 8.05. Of the 4.32 that the ions add to the mean, 2.71 comes from the vibration at 415 cm⁻¹ (kinetic energy 80% O and 20% Zn) and 1.61 from that at 389 cm⁻¹ (80% O and 20% Zn). The polar vibrations' mean frequency, weighted by what each adds and taken over inverse squares, is 405 cm⁻¹.", "Optical vibrations at Γ, without the longitudinal shift, in cm⁻¹: 96 (×2), 268, 389*, 415* (×2), 445 (×2), 566. Those marked * are infrared-active. The lowest one's kinetic energy is 86% Zn and 14% O, and the highest one's 99% O. With the field that a long polar wave brings, the highest frequency in any direction is 601 cm⁻¹, and that vibration's kinetic energy is 80% O and 20% Zn."]}, "run_times": {"this_calculation": ["Our DFT code, HSE06+D3 DFPT Γ-point phonons with their ground state (4 atoms, 600 k-points): 1.8 min on 16 vCPUs (Intel Xeon).", "Our DFT code, HSE06 single point (4 atoms, 245 k-points): 11 s on 16 vCPUs (Intel Xeon).", "Our DFT code, HSE06 DFPT permittivity and Born charges with their ground state (4 atoms, 245 k-points, 384-point k-mesh for the field's response in a reduced basis, 48-point k-mesh for the exact exchange in that response): 4.4 min on 16 vCPUs (Intel Xeon).", "Together these used 1.7 vCPU-hours."]}}